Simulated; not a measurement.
{"formula": "AgInS2", "space_group": "R-3m", "property": "point defect", "of": {"defect": "Co on In's site"}, "method": {"name": "HSE06 supercell at one k-point, with the atoms held where r²SCAN left them after a search in PBEsol, and corrected for its size", "program": "VASP 6.6.1, with our DFT code for the band gap and the permittivities, and pydefect 0.10.1 for the correction", "known_error": "Twelve levels of V to Ni in five semiconductors, none an oxide or halide, lay 0.2 eV too near the valence band on average and up to 0.75."}, "notes": ["Charges from +2 to −2 were calculated, in a supercell of 48 atoms whose images lie 10.2 Å apart. There, at one mean-value k-point, away from Γ, VASP relaxed 20 defect structures with PBEsol, and then, with r²SCAN, the best at each charge that the defect held. A relaxation stops, often at its first step in the second functional, once it is predicted to gain under 4 meV more in the first or 8 meV in the second, and that gain is counted. One that runs out of steps may have up to 50 meV left. The size correction (after Kumagai and Oba) uses a static permittivity of 17 to 28 by axis. Across a direct gap of only 0.43 eV that permittivity may be too large, and so the correction too small.", "VASP then ran HSE06 on one of the defect's structures and on the perfect cell, with the atoms held. Those are the states that were stable in r²SCAN or might become so, and the hybrid hasn't tested any other charge. The valence-band top is the perfect cell's highest level, moved by r²SCAN's step from its k-point to the true top, and the gap of 0.9 eV is HSE06's by our DFT code.", "Where Co has a partly filled d or f shell, its levels are less sure, since its structures and spins are r²SCAN's, and a hybrid too can misplace such a shell.", "An electron that might trap itself beside it wasn't sought. Only the nearest neighbours are listed, so longer bonds may be left out.", "The remaining notes are on the crystal's structure and ground state.", "The measured crystal that matches it was made under high pressure, and may be only metastable at normal pressure.", "A real form can lie above another if it is made at high pressure or temperature. DFT can also misrank two forms, as r²SCAN puts rutile above anatase, and hcp Co above bcc.", "r²SCAN puts Cu's and Ag's filled d levels too high, so such a compound's gap is typically 0.6 to 1.1 eV too narrow, and can close."], "values": {"host_band_gap_eV": 0.91, "stable_charges": [0], "transition_levels": []}, "structure": {"cell": {"a": 3.787, "c": 19.266}, "sites": [["Ag", "3a", 0, 0, 0], ["In", "3b", 0, 0, 0.5], ["S", "6c", 0, 0, 0.2442]], "relaxed_in": "r²SCAN", "starting_structure": "a calculated one from the Materials Project"}, "ground_state": {"method": "r²SCAN", "program": "our DFT code", "energy_above_hull_meV_per_atom": 44, "magnetic_order": "none"}, "notes_on_the_results": {"notes": ["The defect is neutral at every Fermi level, with no level found in the gap. No positive state was found to be stable in the gap. No negative state was found to be stable in the gap.", "Counting from the valence-band top, the study from r²SCAN's energies, in the same gap, has no level in the gap.", "At a charge of 0, it has 6 S at 2.37 Å, where In had 6 S at 2.65 Å.", "The remaining notes are on the crystal's structure and ground state.", "The crystal lies 44 meV per atom above another structure of this formula, a measured one (COD 1509402) in space group I-42d."]}, "run_times": {"this_property": ["Our DFT code, r²SCAN single point (4 atoms, 108 k-points): 2 s on 4 vCPUs (AMD EPYC).", "Our DFT code, HSE06 single point with band energies (4 atoms, 196 k-points, bands at 2 k-points): 20 s on 16 vCPUs (AMD EPYC).", "Our DFT code, HSE06 single point (4 atoms, 196 k-points): 10 s on 16 vCPUs (AMD EPYC).", "Our DFT code, r²SCAN single point with band energies (4 atoms, 256 k-points, bands at 4 k-points): 3 s on 4 vCPUs (AMD EPYC).", "Our DFT code, r²SCAN DFPT Γ-point phonons, permittivity and Born charges with their ground state (4 atoms, 500 k-points, 2,916-point k-mesh for the density and further k-points of its own for the field's response): 32 s on 16 vCPUs (AMD EPYC).", "pydefect, finite-size charge corrections, 18 runs: 2 to 3 s each on 4 vCPUs, summing to 38 s.", "Its runs, timed or not, include those on the perfect crystal, and the semilocal search for the defect's structures."]}}